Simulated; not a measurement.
{"formula": "LiTi(CO3)(PO4)", "space_group": "P2_1", "property": "spin–orbit splittings at the band edges", "method": {"name": "r²SCAN with spin–orbit coupling", "program": "dft", "known_error": "In our tests on 11 semiconductors with no atom heavier than tellurium, r²SCAN's split-off energies were typically 5% under the measured ones (in Carrier and Wei, arXiv:cond-mat/0403409), while its gaps are usually too narrow, and its spin splittings have had only one test against measurement (Sakano et al., arXiv:1205.3005)."}, "notes": ["The bands, and so the gap, were made self-consistent with spin–orbit coupling, with no atom moved.", "Coordinates of k are in the reciprocal axes of the conventional cell.", "The remaining notes are on the crystal's structure and ground state.", "In a wide-gap oxide of Ti, V, Nb, Ta, Mo or W, the gap in r²SCAN is typically 0 to 15% below the measured edge of absorption, by our tests."], "values": {"r²SCAN_gap_without_the_coupling_eV": 3.39, "r²SCAN_gap_with_the_coupling_eV": 3.39, "valence_top_at": "near k = (0.08, 0, 0.17)", "conduction_bottom_at": "near k = (0.42, 0.46, −0.08)", "valence_spin_splitting_meV": 1, "conduction_spin_splitting_meV": 1}, "structure": {"cell": {"a": 5.649, "b": 6.268, "c": 8.445, "beta": 93.9}, "sites": [["Li", "2a", 0.254, 0, 0.3379], ["Ti", "2a", 0.2085, 0.3928, 0.8375], ["C", "2a", 0.2567, 0.346, 0.5544], ["P", "2a", 0.2643, 0.8941, 0.9589], ["O", "2a", 0.0528, 0.3789, 0.6166], ["O", "2a", 0.13, 0.8991, 0.1113], ["O", "2a", 0.1974, 0.6969, 0.8593], ["O", "2a", 0.1968, 0.0899, 0.8582], ["O", "2a", 0.2851, 0.2829, 0.4205], ["O", "2a", 0.4306, 0.3818, 0.6651], ["O", "2a", 0.4687, 0.3938, 0.9935]], "relaxed_in": "r²SCAN", "starting_structure": "a calculated one from the Materials Project"}, "ground_state": {"method": "r²SCAN", "program": "dft", "energy_above_hull_meV_per_atom": 46, "magnetic_order": "none"}, "notes_on_the_results": {"notes": ["Without the coupling, neither edge is a threefold level that lies clear of the other bands, so no split-off energy is given.", "Spins at the valence edge: the band's two branches lie within 1 meV of each other. The edge lies 0.160 Å⁻¹ from Γ, where time reversal makes them meet, and 1.7 meV higher than the band there. That is more than the splitting, so the edge has been moved by something else, and no linear coefficient describes it.", "Spins at the conduction edge: the band's two branches lie within 1 meV of each other. The edge lies 0.123 Å⁻¹ from the zone-boundary point k = (0.5, 0.5, 0), where time reversal makes them meet, and 2.1 meV lower than the band there. That is more than the splitting, so the edge has been moved by something else, and no linear coefficient describes it."]}, "run_times": {"this_property": ["r²SCAN+SOC single point with band energies (22 atoms, 36 k-points, with a search for the band edges over many further k-points): 76 s on 16 vCPUs (Intel Xeon)."]}}